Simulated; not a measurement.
{"material": "amorphous Mo₅₇N₂₄Zn₁₉", "family": "amorphous metals", "design": {"base": "Mo", "second": "Zn", "second_percent": 19, "third": "N", "third_percent": 24, "fourth": null, "fourth_percent": 0}, "nominal_atomic_percent": {"Mo": 57.0, "N": 24.0, "Zn": 19.0}, "method": "One cell of this glass, which learned potentials quenched from the melt and DFT then relaxed. One cell's values scatter about the glass's. Where there is nitrogen, springs keep its atoms from pairing while a cell is hot, so a real melt might lose that nitrogen as gas. So fast a quench leaves more disorder than a real glass has, and the composition may really crystallise or unmix. VASP then calculated the cells in r²SCAN at one k-point, without spin. A cell counts as relaxed if no force is over 0.15 eV/Å. For the moduli, our DFT code relaxed the atoms of this cell further, to a tolerance of 0.01 eV/Å, in r²SCAN at one k-point, at VASP's volume and with spin treated as in VASP. No atom moved by more than 0.05 Å. Our DFT code then relaxed the atoms again under each of six strains, at ±1%. A cell gives no moduli if an atom then moves by over 0.15 Å. One k-point is coarse for a metal, so a finer mesh could move the moduli either way. The moduli are Voigt's averages, an upper bound. Neighbours are counted within the mean of their solid-angle shells (but within 0.4 Å of the sum of their covalent radii for a pair with N), and their means are over the atoms. The mean bond length averages each kind of bond's median. The formation energy is from the elements' crystals and molecules, whose runs had their own cutoff and k-meshes, with no correction.", "check_against_measurements": {"summary": "Against measurements on amorphous metals, this method's mean error, and its root-mean-square error in a change, were: density 3% high and 9% (31 cases); Young's modulus 9% low and 17% (58 cases, and 2 with no value). Over amorphous materials of all sorts, they were 1% high and 2% for 50 bond lengths, and 1% high and 13% for 53 coordination numbers. No formation energy or thermal conductivity was compared. Magnetisations were compared almost only for alloys rich in Fe, Co and Ni. The spins start parallel, so a dilute alloy can keep a moment here and really be no ferromagnet, as Co₄₅Y₅₅ did, with 0.12 T. Moduli for which DFT relaxed the atoms under strain, as here, weren't compared with measurements. In those that were, a learned potential proposed how the atoms shift, which relaxes them less fully, and so gives stiffer values. So this record's method is probably further below measured moduli, on average, than that comparison shows.", "properties": {"density": {"bar": "missed, with an error in a change of 9%, against a bar of 5.5% and 80% for predicting no change", "least_change_taken_as_resolved": "10%"}, "Young's modulus": {"bar": "unchecked", "least_change_taken_as_resolved": "22%"}}}, "atoms_in_the_cell": {"Mo": 57, "N": 24, "Zn": 19}, "density_g_per_cm3": 8.683, "youngs_modulus_gpa": 137.676, "mean_coordination": 10.64, "mean_bond_length_angstrom": 2.687, "formation_energy_ev_per_atom": -0.037, "bulk_modulus_gpa": 196.631, "shear_modulus_gpa": 49.764, "failures": [], "structure_from_the_learned_potential": {"cubic_cell_side_angstrom": 11.055, "positions_angstrom": {"Mo": [[5.158, 3.496, 1.562], [8.534, 8.866, 4.2], [1.507, 0.875, 9.735], [6.57, 10.863, 3.696], [10.216, 0.242, 8.388], [6.243, 8.317, 2.328], [5.769, 8.224, 8.921], [7.991, 10.686, 6.342], [10.55, 0.015, 5.013], [7.908, 3.635, 0.398], [4.881, 3.663, 7.334], [7.724, 7.748, 6.706], [9.002, 4.237, 3.172], [1.888, 6.388, 4.166], [2.747, 2.221, 5.744], [3.642, 6.165, 8.4], [0.436, 2.202, 6.908], [3.648, 1.385, 8.085], [10.012, 6.533, 4.803], [8.969, 7.062, 2.405], [0.948, 6.234, 6.891], [8.405, 0.916, 10.386], [9.411, 2.502, 5.195], [5.676, 2.562, 10.007], [9.751, 5.893, 10.892], [8.952, 1.07, 2.729], [1.188, 9.03, 8.829], [6.28, 11.036, 8.502], [1.836, 7.19, 1.379], [4.477, 8.257, 0.483], [2.166, 3.812, 8.282], [8.332, 9.317, 9.236], [5.64, 1.203, 5.95], [6.459, 1.308, 1.485], [5.618, 5.664, 10.568], [5.593, 6.291, 6.644], [7.484, 7.598, 0.039], [0.978, 6.399, 9.608], [7.615, 4.45, 5.985], [10.816, 2.848, 0.174], [7.566, 5.846, 8.548], [10.516, 8.491, 10.949], [8.013, 2.142, 7.747], [4.087, 5.877, 1.925], [2.616, 3.828, 3.174], [2.049, 9.912, 0.547], [10.831, 8.986, 2.535], [0.536, 4.18, 5.004], [6.869, 2.56, 3.913], [3.381, 8.597, 3.118], [3.157, 7.867, 6.213], [1.113, 8.906, 4.984], [0.355, 5.054, 2.091], [2.936, 3.709, 0.013], [6.232, 10.265, 10.976], [10.852, 0.228, 1.164], [4.96, 4.218, 4.247]], "N": [[7.691, 2.645, 9.739], [5.592, 5.193, 8.507], [0.394, 4.244, 7.16], [1.262, 2.888, 9.936], [7.937, 2.712, 2.181], [2.317, 5.06, 1.486], [10.334, 9.441, 9.146], [3.928, 3.092, 9.148], [7.023, 9.367, 7.626], [10.464, 0.916, 10.317], [6.072, 3.199, 5.684], [1.513, 8.142, 10.636], [8.546, 10.939, 4.337], [9.509, 1.093, 6.684], [9.519, 4.565, 5.143], [9.761, 4.322, 1.168], [7.682, 5.543, 10.598], [4.33, 7.181, 9.911], [8.322, 4.194, 7.801], [5.872, 1.883, 7.951], [2.466, 5.22, 9.854], [1.431, 8.049, 3.156], [10.749, 6.943, 1.429], [2.171, 7.503, 7.978]], "Zn": [[1.69, 10.937, 3.202], [2.046, 1.653, 1.476], [4.289, 9.957, 7.179], [3.978, 1.0, 0.109], [3.576, 10.623, 4.918], [6.733, 5.568, 2.151], [10.127, 8.801, 6.503], [3.784, 10.15, 9.576], [3.112, 4.956, 5.947], [4.5, 10.552, 1.975], [9.847, 7.104, 8.286], [7.175, 6.514, 4.367], [5.652, 8.8, 5.132], [4.626, 6.737, 4.277], [10.152, 4.361, 8.719], [4.343, 1.631, 3.479], [1.683, 10.894, 6.892], [0.272, 2.242, 3.144], [8.454, 9.785, 1.33]]}}, "structure_relaxed_by_dft": {"cubic_cell_side_angstrom": 11.046, "positions_angstrom": {"Mo": [[5.137, 3.526, 1.587], [8.691, 8.957, 4.202], [1.618, 0.809, 9.486], [6.707, 10.822, 3.638], [10.184, 0.24, 8.487], [6.291, 8.405, 2.376], [5.656, 8.189, 8.806], [8.066, 10.723, 6.389], [10.641, 0.032, 5.166], [7.734, 3.628, 0.424], [4.897, 3.71, 7.198], [7.772, 7.769, 6.727], [9.16, 4.066, 2.987], [1.915, 6.283, 4.143], [2.691, 2.189, 5.636], [3.566, 6.132, 8.385], [0.475, 2.198, 6.994], [3.613, 1.354, 8.002], [9.919, 6.54, 4.797], [9.062, 7.047, 2.341], [0.869, 6.209, 6.916], [8.259, 0.963, 10.382], [9.35, 2.469, 5.162], [5.641, 2.553, 9.921], [9.53, 5.693, 10.796], [9.032, 1.033, 2.771], [1.072, 8.99, 8.835], [6.299, 11.031, 8.477], [1.774, 7.264, 1.334], [4.472, 8.195, 0.515], [2.077, 3.724, 8.518], [8.297, 9.163, 9.297], [5.827, 1.23, 5.899], [6.48, 1.294, 1.487], [5.525, 5.637, 10.566], [5.506, 6.309, 6.65], [7.398, 7.598, 0.169], [0.96, 6.341, 9.692], [7.691, 4.574, 5.886], [10.818, 2.939, 10.528], [7.48, 5.983, 8.531], [10.516, 8.41, 0.104], [7.993, 2.217, 7.747], [4.16, 5.963, 1.974], [2.596, 3.794, 3.159], [2.07, 9.945, 0.544], [10.851, 9.184, 2.681], [0.521, 4.183, 4.878], [6.881, 2.611, 3.906], [3.109, 8.611, 3.071], [3.078, 7.859, 6.323], [0.982, 8.806, 4.978], [0.342, 4.909, 1.794], [2.972, 3.863, 0.211], [6.22, 10.227, 10.987], [10.916, 0.317, 1.134], [4.887, 4.31, 4.298]], "N": [[7.641, 2.707, 9.698], [5.521, 5.157, 8.468], [0.432, 4.213, 6.967], [1.686, 2.639, 10.29], [7.978, 2.624, 2.167], [2.367, 5.226, 1.594], [10.264, 9.389, 9.251], [3.926, 3.068, 8.962], [7.074, 9.394, 7.66], [10.344, 0.946, 10.373], [6.07, 3.298, 5.631], [1.514, 8.184, 10.617], [8.684, 11.004, 4.444], [9.534, 1.166, 6.796], [9.516, 4.542, 5.006], [9.839, 3.981, 0.879], [7.506, 5.585, 10.591], [4.31, 7.211, 9.859], [8.164, 4.269, 7.718], [5.94, 1.919, 7.874], [2.524, 5.22, 9.908], [1.196, 7.833, 3.188], [10.7, 6.679, 1.198], [2.039, 7.444, 8.053]], "Zn": [[1.757, 10.998, 3.387], [2.129, 1.654, 1.554], [4.29, 9.951, 7.15], [4.06, 1.014, 0.189], [3.776, 10.631, 4.841], [6.814, 5.488, 2.315], [10.154, 8.793, 6.638], [3.819, 10.196, 9.582], [2.976, 4.866, 6.009], [4.48, 10.516, 2.056], [9.826, 7.055, 8.376], [7.135, 6.714, 4.384], [5.668, 8.886, 5.22], [4.586, 6.902, 4.298], [10.112, 4.45, 8.474], [4.388, 1.641, 3.459], [1.743, 10.768, 6.823], [0.354, 2.112, 3.284], [8.476, 9.83, 1.373]]}}, "run_times": ["tight r²SCAN relaxation in our DFT code, 5 runs (100 atoms): 37 to 74 s each on 16 vCPUs (AMD EPYC, Intel Xeon).", "r²SCAN relaxations in our DFT code at a strain of each sign, 19 runs (100 atoms): 55 to 222 s each on 16 vCPUs (AMD EPYC, Intel Xeon)."]}